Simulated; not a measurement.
{"formula": "Zn2Fe3RhO8", "space_group": "R-3m", "property": "surface energy and band edges", "of": {"face": "(1 0 -1 1)", "terminations": ["Fe, with Zn at 0.62 Å beneath it as cut", "Zn, with 3 O at 0.64 Å beneath it as cut"]}, "method": {"name": "r²SCAN+U (U = 2.5 eV on Fe) on a slab", "program": "dft"}, "notes": ["The cut breaks 9.7 Fe–O (2.03 Å) and 6.5 Zn–O (1.98 Å) bonds per nm², for the two new faces together.", "The slab's two sides differ, so its energy and stress are their means, and any pair of numbers is in the order of the terminations.", "With a U, the d or f electrons at a face may have several states, and no other was sought.", "The slab is bare and stoichiometric. A learned potential (PET-OMat) chose its cut.", "The remaining notes are on the crystal's structure and ground state.", "In our tests on oxides, the gap in r²SCAN with a U missed measured ones by 0.5 eV on average, and was about as often too wide as too narrow.", "r²SCAN+U can choose the wrong magnetic order, or give one to a crystal that really has none."], "caution": "Some of these results are doubtful; see the notes after them.", "values": {"mean_surface_energy_J_per_m2": null, "ionisation_energy_eV": null, "electron_affinity_eV": null}, "structure": {"cell": {"a": 5.986, "c": 14.63}, "sites": [["Zn", "6c", 0, 0, 0.373], ["Fe", "9d", 0.5, 0, 0.5], ["Rh", "3a", 0, 0, 0], ["O", "6c", 0, 0, 0.2395], ["O", "18h", 0.155, 0.845, 0.0874]], "relaxed_in": "r²SCAN+U (U = 2.5 eV on Fe)", "starting_structure": "a guess, made by putting other elements into another crystal's structure, and relaxing or resizing it with learned potentials", "slab": {"atoms": 140, "thickness_A": 24.4, "surface_cell": {"a": 5.99, "b": 10.35, "gamma": 90.0}}}, "ground_state": {"method": "r²SCAN+U", "program": "dft", "energy_above_hull_meV_per_atom": 0, "magnetic_order": "antiferromagnetic"}, "notes_on_the_results": {"notes": ["Those differ slightly, which adds to the error of any difference between the runs, and can by itself fail a check.", "As cut, the slab has an electric field inside, from a polar cut or from charge that passes between its sides, and it wasn't relaxed. Another termination of this face needn't have one. Such a field tilts a slab's levels, and makes its energy depend on its thickness. So its figures are unreliable, and none is given as a value."], "on_the_method": {"known_error": "None applies, since it gives no value."}}, "run_times": {"this_property": ["The learned potential PET-OMat, first guess at the structure, which DFT may not use (28 atoms): 15 s on 4 vCPUs (AMD EPYC).", "The learned potential PET-OMat, screening and relaxations of candidate slabs, 4 runs: from 52 s (at most 96 atoms, 1 face) to 11 min (at most 200 atoms, 8 faces) on 16 vCPUs (AMD EPYC), summing to 18 min.", "r²SCAN+U single point, 17 runs (spin-polarised): from 39 s (28 atoms, 120 k-points) to 39 min (140 atoms, 50 k-points, cell with vacuum) on 16 vCPUs (AMD EPYC), summing to 2.2 h.", "r²SCAN+U single point, 3 runs (28 atoms, spin-polarised): from 48 s to 68 s (both of those: 48 k-points) on 4 vCPUs (AMD EPYC), summing to 2.9 min.", "r²SCAN+U single point, 3 runs (140 atoms, spin-polarised, cell with vacuum): from 17 min (60 k-points) to 31 min (50 k-points) on 32 vCPUs (AMD EPYC), summing to 69 min.", "r²SCAN+U relaxation in a fixed cell, 5 runs (spin-polarised, cell with vacuum): from 51 s (56 atoms, 9 k-points, 5 steps) to 6.5 min (84 atoms, 28 k-points, 3 steps) on 16 vCPUs (AMD EPYC), summing to 19 min.", "r²SCAN+U relaxation in a fixed cell (140 atoms, 28 k-points, spin-polarised, cell with vacuum, 4 steps): 9.4 min on 32 vCPUs (AMD EPYC).", "r²SCAN+U single point with band energies (140 atoms, 15 k-points, bands at 18 k-points, spin-polarised, cell with vacuum): 12 min on 16 vCPUs (AMD EPYC).", "r²SCAN+U single point with band energies (28 atoms, 36 k-points, bands at 1 k-point, spin-polarised): 24 s on 4 vCPUs (AMD EPYC).", "r²SCAN+U single point with band energies (140 atoms, 60 k-points, bands at 18 k-points, spin-polarised, cell with vacuum): 24 min on 32 vCPUs (AMD EPYC).", "HSE06 single point with band energies (28 atoms, 36 k-points, bands at 2 k-points, spin-polarised): 79 s on 16 vCPUs (AMD EPYC).", "HSE06 single point, 3 runs (spin-polarised, cell with vacuum): from 20 min (84 atoms, 6 k-points) to 29 min (56 atoms, 16 k-points) on 16 vCPUs (AMD EPYC), summing to 74 min.", "r²SCAN+U relaxation in a fixed cell, with its SCF unconverged (56 atoms, 49 k-points, spin-polarised, cell with vacuum): 13 min on 16 vCPUs (AMD EPYC).", "r²SCAN+U relaxation in a fixed cell (56 atoms, 49 k-points, spin-polarised, cell with vacuum, 4 steps): 34 min on 32 vCPUs (AMD EPYC).", "r²SCAN+U relaxation in a fixed cell (84 atoms, 49 k-points, spin-polarised, cell with vacuum, 5 steps): 61 min on 16 vCPUs (AMD EPYC).", "r²SCAN+U single point, 3 runs (spin-polarised, cell with vacuum): from 1.9 min (56 atoms, 16 k-points) to 31 min (84 atoms, 100 k-points) on 16 vCPUs (AMD EPYC), summing to 41 min.", "r²SCAN+U single point with band energies (84 atoms, 100 k-points, bands at 12 k-points, spin-polarised, cell with vacuum): 41 min on 16 vCPUs (AMD EPYC).", "Together these used 181 vCPU-hours.", "These runs were for 6 cuts of its faces together."]}}